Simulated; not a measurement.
{"formula": "CaPdAl3", "space_group": "I4mm", "property": "plasma frequency and Fermi velocity", "method": {"name": "r²SCAN", "program": "The DFT code and BoltzTraP2 26.3.1", "known_error": "In our tests on 28 metals, its plasma frequencies missed the measured ones by 13% in the median and were mostly too high, most of all in the magnets Fe and FeSn, at 1.7 and 2.6 times the measured."}, "notes": ["BoltzTraP2 interpolated the bands from 187 irreducible k-points. The sums over the Fermi surface are at 300 K, without spin–orbit coupling. The plasma frequency is Drude's, unscreened. All electrons are taken to have one mean free path λ, which isn't calculated. Correlations that make electrons heavier are left out."], "structure": {"cell": {"a": 4.217, "c": 11.055}, "sites": [["Ca", "2a", 0, 0, 0], ["Pd", "2a", 0, 0, 0.3795], ["Al", "2a", 0, 0, 0.6035], ["Al", "4b", 0, 0.5, 0.2555]], "relaxed_in": "r²SCAN", "starting_structure": "a calculated one from the Open Quantum Materials Database"}, "values": {"plasma_frequency_eV": 5.99, "rms_fermi_velocity_1e5_m_per_s": 8.34, "resistivity_times_mean_free_path_1e-16_ohm_m2": 11.7, "lowest_plasma_frequency_eV": 5.94, "highest_plasma_frequency_eV": 6.09, "resistivity_times_mean_free_path_along_best_axis_1e-16_ohm_m2": 11.4, "resistivity_times_mean_free_path_along_worst_axis_1e-16_ohm_m2": 12.4}, "ground_state": {"method": "r²SCAN", "program": "dft", "energy_above_hull_meV_per_atom": 64, "magnetic_order": "none"}, "notes_on_the_results": {"notes": ["The plasma frequency is 5.94 eV in the ab plane and 6.09 along c, with a root mean square of 5.99. On their own k-mesh, these sums have 0.39 states per eV and atom at the Fermi level.", "The resistivity times λ is 11.4 × 10⁻¹⁶ Ω m² in the ab plane and 12.4 along c, with a harmonic mean of 11.7."]}, "run_times": {"this_property": ["r²SCAN single point with band energies, 3 runs (5 atoms, 512 k-points): from 8 s (bands at 89 k-points) to 18 s (bands at 320 k-points) on 4 vCPUs (AMD EPYC), summing to 37 s.", "BoltzTraP2, band interpolation and Boltzmann transport, 2 runs (5 atoms, 4 bands): 8 s (187 irreducible k-points) and 9 s (89 irreducible k-points) on 4 vCPUs (Intel Xeon).", "Together these used 3.6 vCPU-minutes."]}}